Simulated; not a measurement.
{"formula": "Mn5Ti3O16", "space_group": "Cm", "property": "orbital make-up of the electronic states", "method": {"name": "r²SCAN+U (U = 1.7 eV on Mn and 1.4 eV on Ti), with Löwdin's projections of the states", "program": "our DFT code", "known_error": "In our tests on eleven compounds of Cr to Ni, VASP's U, which acts on other orbitals than our DFT code's, gave the d states 1 to 9 points more of the valence edge, in one made the lowest empty state another band's, and moved the d states' centre up by up to 0.4 eV and the anion's p down by up to 0.6 in the five where those were compared, while another choice of orbitals often changes a share by 10 to 60% of itself."}, "notes": ["Our DFT code projects the states on free atoms' orbitals, made orthogonal by Löwdin's method, and our own script averages over energy, so counts and shares are approximate.", "A shell's centre is the mean energy of the middle 80% of its filled states, over all its element's atoms, and its marks are the means around their 10% and 90% points. Its count includes its share of the bonds, so a formally empty shell has one too.", "What a shell has below the lowest energy that is counted, as in the 2s bands of N, O and F, is left out, so its count can be short.", "Energies are from the valence-band top, and states are counted down to −12 eV. A shell may have gaps between its marks, so its centre is a mean and needn't be a level. Weight in a distant band can pull a mark far out, and the centre too.", "The U lowers the filled states of the shell that it acts on and raises the empty ones, so these figures depend on its size.", "The shares of the highest filled and the lowest empty state are means over any states that are degenerate with them. Those within 0.3 eV can differ, since a flatter band nearby can outweigh that state.", "The rest of the states lies in shells that aren't named, such as most elements' outer s, or in no orbital, as between the atoms. Most metals' empty p shells aren't projected on, so their neighbours' counts and shares take in part of that weight.", "The remaining notes are on the crystal's structure and ground state.", "In our tests on oxides, the gap in r²SCAN with a U missed measured ones by 0.5 eV on average, and was about as often too wide as too narrow.", "r²SCAN+U can choose the wrong magnetic order, or give one to a crystal that really has none."], "structure": {"cell": {"a": 10.016, "b": 5.795, "c": 8.722, "beta": 90.96}, "sites": [["Mn", "2a", 0, 0, 0], ["Mn", "2a", 0.1599, 0, 0.2735], ["Mn", "2a", 0.4955, 0, 0.7703], ["Mn", "4b", 0.4156, 0.2481, 0.4992], ["Ti", "2a", 0.6679, 0, 0.4927], ["Ti", "4b", 0.2501, 0.2502, 0.9955], ["O", "2a", 0.1579, 0, 0.8862], ["O", "2a", 0.3028, 0, 0.1362], ["O", "2a", 0.3522, 0, 0.6263], ["O", "2a", 0.4908, 0, 0.3889], ["O", "2a", 0.6554, 0, 0.892], ["O", "2a", 0.8349, 0, 0.1049], ["O", "2a", 0.8358, 0, 0.6048], ["O", "2a", 0.9964, 0, 0.3928], ["O", "4b", 0.0649, 0.284, 0.6319], ["O", "4b", 0.0869, 0.2114, 0.1319], ["O", "4b", 0.244, 0.2436, 0.3912], ["O", "4b", 0.415, 0.2435, 0.8907]], "relaxed_in": "r²SCAN+U (U = 1.7 eV on Mn and 1.4 eV on Ti)", "starting_structure": "a calculated one from the Alexandria database"}, "values": {"filled_shells": {"Mn 3d": {"electrons_per_atom": 4.8, "centre_eV": -3.74, "lower_mark_eV": -5.6, "upper_mark_eV": -1.1}, "Ti 3d": {"electrons_per_atom": 1.9, "centre_eV": -3.29, "lower_mark_eV": -5.1, "upper_mark_eV": -1.2}, "O 2p": {"electrons_per_atom": 4.9, "centre_eV": -2.64, "lower_mark_eV": -5.0, "upper_mark_eV": -0.6}}, "shares_within_0.3_eV_of_the_valence_band_top_percent": {"O 2p": 84, "Mn 3d": 13, "Ti 3d": 1, "the rest": 2}, "shares_within_0.3_eV_of_the_conduction_band_bottom_percent": {"Mn 3d": 52, "O 2p": 30, "Ti 3d": 12, "the rest": 6}, "shares_of_the_highest_filled_state_percent": {"O 2p": 85, "Mn 3d": 13, "Ti 3d": 1, "the rest": 1}, "shares_of_the_lowest_empty_state_percent": {"Mn 3d": 53, "O 2p": 27, "Ti 3d": 14, "the rest": 6}, "other_spins_edge_below_the_valence_band_top_eV": 0.06, "other_spins_edge_above_the_conduction_band_bottom_eV": 0.06, "top_and_bottom_have_opposite_spins": false}, "ground_state": {"method": "r²SCAN+U", "program": "our DFT code", "energy_above_hull_meV_per_atom": 86, "magnetic_order": "ferrimagnetic"}, "run_times": {"this_property": ["Our DFT code, r²SCAN+U single point with density of states (24 atoms, 75 k-points, 847-point k-mesh for the density of states, spin-polarised): 3.7 min on 16 vCPUs (AMD EPYC)."]}}